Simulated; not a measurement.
{"formula": "Ta2V0.5Co0.5O6", "space_group": "P4_2/mnm", "property": "random alloy", "of": {"alloy": "Ta2V1-xCoxO6", "x": 0.5}, "method": {"name": "r²SCAN+U (U = 2.3 eV on Co and 1 eV on V) on a special quasirandom cell of 108 atoms, at 0 K and without the entropy of mixing; the gap is HSE06's without spin–orbit coupling, from that cell's highest filled level to its lowest empty one", "program": "The DFT code, and icet 4.0 for the arrangement", "known_error": "In our tests on 44 magnetic insulators of 3d metals, HSE06 missed the measured gap, mostly an edge of absorption, by 0.7 eV on average, and was usually too wide."}, "notes": ["The gap is that of one small arrangement, whose outermost levels may lie on a few atoms, so it can differ in a larger cell.", "In our tests two codes' mixing energies differed by up to 1.3 meV per atom, which here would be 0.05 eV in the interaction parameter.", "r²SCAN+U can choose the wrong magnetic order for an end member, or give one to a crystal that really has none.", "The cell has only 12 shared sites, so it is a rough stand-in for a random alloy.", "The distances are means over each shared site's 6 nearest atoms.", "The formation energy is relative to bcc Ta, Co's fitted energy, V's fitted energy and O₂'s fitted energy."], "caution": "Some of these results are doubtful; see the notes after them.", "structure": {"cell": {"a": 4.763, "c": 9.154}, "sites": [["Ta", "4e", 0, 0, 0.3308], [{"V": 0.5, "Co": 0.5}, "2a", 0, 0, 0], ["O", "4f", 0.3121, 0.3121, 0], ["O", "8j", 0.2953, 0.2953, 0.3232]], "relaxed_in": "r²SCAN+U", "starting_structure": "one between the relaxed Ta2VO6 and CoTa2O6, both begun in the structure of Ta2VO6, which is a measured one from the Crystallography Open Database"}, "values": {"band_gap_eV": 1.63, "mixing_energy_meV_per_atom": 0.1, "interaction_parameter_eV_per_shared_site": 0.004, "formation_energy_eV_per_atom": -2.923, "net_spin_moment_μB_per_atom": 0.0, "mean_sizes_of_spin_moments_in_atomic_spheres_μB": {"Co": 2.63, "V": 2.14}, "density_g_per_cm3": 8.2, "volume_Å3_per_atom": 11.54, "volume_above_vegards_law_percent": 0.0, "mean_nearest_neighbour_distances_Å": {"V–O": 2.12, "Co–O": 2.12}}, "ground_state": {"method": "r²SCAN+U", "program": "dft", "energy_above_hull_meV_per_atom": 9}, "notes_on_the_results": {"notes": ["Among measured and predicted phases the hull is of Ta2O5 (C2/c), TaVO4 (I4_1md), CoTa2O6 (P4_2/mnm) and Co, and lies 9 meV per atom below the end members in this structure, from which the mixing energy is taken.", "The cell's spins were started in the antiferromagnetic order that was found for CoTa2O6, with its ions' orbitals filled as in the end members. No other start was tried, so a lower state may exist, and a real alloy's spins may be disordered. The mixing energy is taken from each end member's own lowest state, which for Ta2VO6 is antiferromagnetic.", "The structure is the supercell's average, in Ta2VO6's symmetry, and the atoms lie up to 0.03 Å from its sites. A learned potential took the relaxation's first steps, and DFT finished it.", "The lowest calculated mixture of competing phases rests on the fitted energy of Co, with which that metal's compounds are usually off by 0.1 eV for each of its atoms, and seldom by over 0.3. Alloys and other metal-rich compounds of Co are left out in r²SCAN+U, and one of them might lower the mixture."]}, "run_times": {"this_property": ["r²SCAN+U single point, 7 runs (18 atoms): from 8 s (100 k-points, light settings) to 17 s (192 k-points, spin-polarised) on 4 vCPUs (AMD EPYC), summing to 82 s.", "r²SCAN+U single point, 6 runs (spin-polarised): from 8 s (18 atoms, 256 k-points) to 27 s (36 atoms, 64 k-points, light settings) on 16 vCPUs (AMD EPYC), summing to 93 s.", "r²SCAN+U relaxation (18 atoms, 100 k-points, spin-polarised, 6 steps): 11 s on 16 vCPUs (AMD EPYC).", "r²SCAN+U single point with band energies, 3 runs (36 atoms, spin-polarised): from 20 s (32 k-points, bands at 14 k-points) to 72 s (96 k-points, bands at 61 k-points) on 16 vCPUs (AMD EPYC), summing to 2.4 min.", "r²SCAN+U+SOC single point with band energies (36 atoms, 32 k-points, bands at 14 k-points): 4.9 min on 16 vCPUs (AMD EPYC).", "The learned potential PET-OMat, first guess at the structure, which DFT may not use (18 atoms): 10 s on 4 vCPUs (AMD EPYC).", "r²SCAN+U single point, 11 runs: from 8 s (18 atoms, 75 k-points, light settings) to 37 s (36 atoms, 32 k-points, spin-polarised, light settings) on 4 vCPUs (AMD EPYC), summing to 3.4 min.", "r²SCAN+U single point, 5 runs (spin-polarised): from 14 s (36 atoms, 32 k-points, light settings) to 11 min (108 atoms, 45 k-points) on 16 vCPUs (AMD EPYC), summing to 13 min.", "r²SCAN+U search for the lowest filling of the orbitals, 2 runs (spin-polarised, light settings): 31 s (36 atoms, 12 k-points) and 93 s (18 atoms, 18 k-points) on 4 vCPUs (AMD EPYC).", "r²SCAN+U relaxation, 2 runs (spin-polarised): 14 s (18 atoms, 75 k-points, 5 steps) and 6.5 min (108 atoms, 18 k-points, 6 steps) on 16 vCPUs (AMD EPYC).", "r²SCAN+U single point with band energies, 4 runs (spin-polarised): from 61 s (36 atoms, 96 k-points, bands at 29 k-points) to 20 min (108 atoms, 45 k-points, bands at 87 k-points) on 16 vCPUs (AMD EPYC), summing to 37 min.", "The learned potential PET-OMat, relaxations of the shaken end members, with the choice of their supercell (108 atoms): 59 s on 4 vCPUs (AMD EPYC).", "icet and the learned potential PET-OMat, search for a special quasirandom structure, and its relaxation to start DFT from (108 atoms): 62 s on 4 vCPUs (AMD EPYC).", "HSE06 single point with band energies (108 atoms, 8 k-points, bands at 3 k-points, spin-polarised): 12 min on 32 vCPUs (AMD EPYC).", "Together these used 25 vCPU-hours.", "Of these, the runs added for a random alloy's supercell (methods run: r²SCAN+U, a learned potential, HSE06) used 23 vCPU-hours.", "A calculation may also rest on runs that weren't added for it.", "Its runs, timed or not, include those on its pure end members."]}}